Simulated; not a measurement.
{"property": "formation energy and charge levels of a defect in a 2D semiconductor or insulator", "host": "monolayer WTe₂ (2H)", "formula": "WTe2", "defect": "S on a site of Te", "symbol": "S_Te", "series": ["Atoms on a site of Te, in monolayer WTe₂, with what is put in changing", "Monolayers with S on the site of an anion, with the host changing"], "method": "Plane-wave PAW DFT in our DFT code, on a free-standing monolayer that repeats only in its plane, with no symmetry and no vibrations. r²SCAN+rVV10 made 51 rough relaxations in a cell of 36 sites at one k-point, from different sites, remade bonds, random moves and net spins, and from the lowest neutral shapes among 120 relaxations in the learned potential PET-MAD and in another. r²SCAN+rVV10 relaxed the lowest few at each charge in the main cell of 108 sites at Γ, and HSE06, which has no dispersion here, relaxed the lowest few of those, and each charge's shape at the next. r²SCAN+rVV10 also tried HSE06's lowest. rev-vdW-DF2 relaxed only r²SCAN+rVV10's lowest, or failing that HSE06's. Each of these three functionals has its own lattice, which is held. Forces were brought under 0.025 eV/Å. The charges from −2 to +2 were tried. The screened hybrid is a single point on HSE06's structure. It is r²SCAN with a share of exact exchange that follows the sheet's calculated screening, from 5% at short range to 100% at long range. Spin–orbit coupling is only in the values that name it, which are single points with any moment along the normal. Each listed charge's lowest state in the main cell was tested by our DFT code's search for lower electronic states. A charged cell is corrected to a lone defect by our own form of the dielectric-slab correction (after Komsa and others, Phys. Rev. X 4, 031044), with r²SCAN+rVV10's static polarisabilities and the far atoms' potentials.", "lab_check_and_known_error": "This kind missed its lab check for levels, sites and ionisation energies, and passed it for the type of doping. The levels were measured by tunnelling in Mo and W dichalcogenides on substrates, while these sheets are free, and are themselves uncertain by 0.1 to 0.35 eV. With spin–orbit shifts added, HSE06's one-electron levels missed 21 measured depths by 0.30 eV on average (14% of the gap, against a mark of 10%), mostly by being shallower, and ordered 87% of clearly different pairs rightly. Its charge transition levels missed 12 by 0.29 eV (15%), the screened hybrid's by 0.27 (14%), and both ordered only 55% rightly. HSE06 had the measured type of doping in 24 of 26 cases, and the site, shape or spin in 10 of 14, some of them measured on thicker crystals, and two hosts' ionisation energies missed by 3% on average. Before doubtful measurements were set aside those were 25 of 29, 10 of 15 and, for three hosts, 6%. No formation energy was checked against a measurement. In r²SCAN+rVV10, and mostly in Mo and W dichalcogenides, a cell about twice as large moved formation energies and levels by 0.02 eV on average (under 1% of the mean energy or gap), though a shallow carrier's can move by 0.2. In that functional VASP repeated 49 formation energies to 0.02 eV on average (0.7% of their mean size), and 99 levels to under 0.01 eV (0.3% of the gap). In 59 cases from across this kind, a search with three times the starts found an HSE06 state that was over 0.1 eV lower (4% of a typical gap) at 10 of 195 charges, by up to 0.85 eV, though at none in a Mo or W dichalcogenide.", "definitions": "A defect counts as named while its guests stay near their sites and no other atom leaves its own by most of a bond. Other defects of the same atoms, such as swaps, weren't searched in full. Charge transition levels are thermodynamic, between the lowest shapes and spins found at each charge, and include the weakly screened energy of charging a sheet in vacuum. Of the band gaps, only the screened hybrid's and G₀W₀'s have that energy too, so a level just beyond another method's edge (a negative depth) can be inside a free sheet's gap. The screened hybrid's depths can be a few tenths of an eV too large, as its gap is mostly wider than G₀W₀'s and lacks spin–orbit coupling. A substrate or a dielectric would narrow the gap, and make donors and acceptors shallower. A carrier spreads over the cell if its mean weight on the outer half of the atoms is over 60% of that on all. A charge that is only such a carrier isn't counted, and a method that doesn't hold a charge has no value for its levels. A defect that is positive at mid-gap acts as a donor, and one that is negative as an acceptor, while a neutral one may still be a deep trap. There two charges are given where a level lies within 0.1 eV, and a neutral defect's spread carrier counts as given up. The screening length is 2π times the in-plane polarisability. One-electron levels are Kohn–Sham eigenvalues above that method's valence band, aligned by the far atoms with no charge correction. They're among the ten bands on either side of the last filled one, less those that spread over the cell. Without spin or spin–orbit coupling each holds two electrons. HSE06's solid reservoirs have r²SCAN+rVV10's cells, which are scaled to its own minimum unless they hold layers, chains or molecules. In a limit that is rich in one of the host's elements, the monolayer sets the other's, and no further compound is considered. A method in which the monolayer is unstable against its elements has no such limits. Heights count from the bent sheet, and nearest atoms are in Å from the defect's middle, with z along the normal. Moments are Hirshfeld's. A small v is a vacancy.", "notes": ["This semiconducting 2H form of WTe₂ is metastable. In r²SCAN+rVV10 the 1T′ monolayer is 0.12 eV lower for each formula unit.", "At the charge +2, r²SCAN+rVV10 didn't hold a further hole at the defect.", "At the charge +1, r²SCAN+rVV10 didn't hold a further hole at the defect.", "At the charge -1, r²SCAN+rVV10 didn't hold a further electron at the defect.", "At the charge -2, r²SCAN+rVV10 didn't hold a further electron at the defect."], "host_values": {"lattice_constants_Å": {"HSE06": [3.52], "r²SCAN+rVV10": [3.538], "rev-vdW-DF2": [3.541]}, "bonds_in_HSE06_Å": {"W–Te": [2.71]}, "band_gap_eV": {"HSE06": 1.53, "screened hybrid": 1.9, "r²SCAN+rVV10": 1.18, "rev-vdW-DF2": 1.1, "r²SCAN+rVV10 with spin–orbit coupling": 0.86, "G₀W₀ from r²SCAN, on HSE06's structure": 1.71}, "valence_band_from_the_vacuum_eV": {"HSE06": -5.0, "screened hybrid": -5.2, "r²SCAN+rVV10": -4.88, "rev-vdW-DF2": -4.9, "r²SCAN+rVV10 with spin–orbit coupling": -4.59}, "static_screening_length_in_r²SCAN+rVV10_Å": 61.4, "carriers_trapped_by_the_perfect_sheet": {"about": "In the same cells and methods, the sheet with no defect was searched for a pair of holes or of electrons that traps itself, from joined atoms and broken bonds, and in HSE06 for a single carrier, from a few distortions. A positive depth means that they are lower trapped than in the band, and a negative one that the state is metastable. No barrier to trapping was calculated, and none of this was checked against a measurement.", "states": [{"carriers": "an electron", "structure_in_HSE06": "No bond is made or broken. The largest moment is 0.49 μB, on W.", "transition": "(0/-1)", "below_the_conduction_band_eV": {"HSE06": -0.28, "screened hybrid": -0.08}}]}, "formation_energy_eV_per_formula_unit": {"HSE06": -0.39, "r²SCAN+rVV10": 0.01, "rev-vdW-DF2": 0.06}}, "formation_energy_when_neutral_eV": {"from α-S and solid Te (P3_121)": {"HSE06": -1.03, "r²SCAN+rVV10": -1.14, "rev-vdW-DF2": -1.15}, "on the two limits": "They are lower bounds, since a guest's own compounds with the host's elements may form first, which can raise them by several eV.", "W-rich, with S from α-S": {"HSE06": -1.22}, "Te-rich, with S from α-S": {"HSE06": -1.03}}, "charge_with_the_Fermi_level_at_mid_gap": {"HSE06": "0", "screened hybrid": "0", "r²SCAN+rVV10": "0", "rev-vdW-DF2": "0"}, "charges_stable_within_the_gap": {"HSE06": [0], "screened hybrid": [0]}, "charge_transition_levels": [], "agreement_of_the_methods": "HSE06, r²SCAN+rVV10 and rev-vdW-DF2 agree on the sign of the formation energy from the elements, and span 0.12 eV, or 10% of the largest. HSE06, screened hybrid, r²SCAN+rVV10 and rev-vdW-DF2 agree on its charge at mid-gap.", "states": [{"charge": 0, "method": "HSE06", "net_spin_μB": 0, "structure": "One S lies 0.40 Å inwards from a site of Te, with 3 W at 2.40 Å.", "Bader_charges_e": ["S -0.87"], "one_electron_levels_in_the_gap_eV": {"HSE06": [], "r²SCAN+rVV10 with spin–orbit coupling": []}, "nearest_atoms": ["S 0.00 0.00 1.35", "W 0.00 -1.93 -0.08", "W -1.67 0.97 -0.08", "W 1.67 0.97 -0.08", "Te 0.00 0.00 -2.00", "Te 1.72 -2.99 1.74", "Te -1.73 2.99 1.74", "Te 3.45 0.01 1.74", "Te 1.73 2.99 1.74", "Te -1.72 -2.99 1.74", "Te -3.45 0.01 1.74"]}], "run_times": ["r²SCAN+rVV10 single point in our DFT code (36 atoms): 15 s on 4 vCPUs (AMD EPYC).", "r²SCAN+rVV10 rough relaxations of the search, up to eight in turn, in our DFT code, 13 runs (36 atoms): 29 to 805 s each on 4 vCPUs (AMD EPYC 9755).", "relaxations with a learned potential, and not DFT (36 atoms): 3 s on one shared H100.", "relaxations with the learned potential PET-MAD, and not DFT (36 atoms): 74 s on 16 vCPUs (AMD EPYC).", "r²SCAN+rVV10 single point in our DFT code, 3 runs (108 atoms): 45 to 90 s each on 16 vCPUs (AMD EPYC, Intel Xeon 6975P-C).", "r²SCAN+rVV10 relaxation in our DFT code, 5 runs (108 atoms): 119 to 621 s each on 16 vCPUs (AMD EPYC 9755, Intel Xeon 6975P-C).", "HSE06 single point in our DFT code (108 atoms): 13 s on one H100.", "HSE06 relaxation in our DFT code (108 atoms): 12 s on one H100.", "HSE06 search for a lower electronic state in our DFT code (108 atoms): 54 s on one H100.", "r²SCAN+rVV10 search for a lower electronic state in our DFT code (108 atoms): 787 s on 16 vCPUs (AMD EPYC 9755).", "screened hybrid single point in our DFT code (108 atoms): 33 s on one H200.", "screened hybrid single point with a search for a lower electronic state in our DFT code (108 atoms): 59 s on one H100.", "rev-vdW-DF2 single point in our DFT code (108 atoms): 26 s on 16 vCPUs (AMD EPYC).", "rev-vdW-DF2 relaxation with a search for a lower electronic state in our DFT code (108 atoms): 116 s on 16 vCPUs (Intel Xeon 6975P-C).", "r²SCAN+rVV10 spin–orbit single point in our DFT code (108 atoms): 17 s on one H200.", "r²SCAN+rVV10 spin–orbit single point with a search for a lower electronic state in our DFT code (108 atoms): 28 s on one H100."]}